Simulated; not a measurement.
{"material": "AlN with Mg on 6.25% of the cation sites and compensating vacancies on 2.08% of the N sites, stress-free", "series": ["Wurtzites with 3 Mg on cation sites and 1 anion vacancy, in a cell of 48 formula units, stress-free: the host changes", "AlN with 3 X on cation sites and 1 anion vacancy, in a cell of 48 formula units, stress-free: the element X changes", "AlN with 3n Mg on cation sites and n anion vacancies, in a cell of 48 formula units, stress-free: the number n changes"], "method": "Plane-wave PAW DFT in our DFT code, with static nuclei, in a neutral periodic cell of 48 formula units, Al45Mg3N47. Structures were searched with the learned potential PET-MAD, which also proposed the steps, and relaxed on r²SCAN+rVV10's forces at the k-point (¼, ¼, ¼). Values in r²SCAN, PBEsol and LDA are each relaxed again in that functional, on its own lattice, and HSE06's are single points on the r²SCAN+rVV10 structures. Energies, gaps and charges are taken on four k-points that include Γ, after a search for lower electronic states, which also tries spin in the main method, and in the others if the gap is narrow. A gap is between the last filled and the first empty level there, a defect's included. The smooth cutoff is centred at 570 eV, or 510 eV in HSE06. The cell's size and c/a are free, and it keeps its hexagonal shape. The cations are in one fixed quasi-random arrangement. Coordinations are Hoppe's effective ones, with their weighted bond lengths. The dopants' and vacancies' sites aren't searched again in the reversed state, so it can differ in energy. Uniform reversal is a climbing elastic band on which the columns of atoms along c are held in step. The atoms are otherwise free. A barrier is its top over the starting state. That top wasn't tested for a second unstable direction, so a lower way may lie beside it. The polarisation is half the charge that a reversal moves along c, by Berry phases. Those phases, and the images' and the reversed state's energies, are at (¼, ¼, ¼). The steepest slope is the field along c at which the band's own path would run downhill throughout. Nothing is relaxed in a field, so it only estimates the intrinsic coercive field. Real films switch by nuclei and moving walls, at lower fields. The free path holds no atoms, and its barrier depends on the cell's size. It was searched with PET-MAD, on which its way between the saddles rests. The other methods have only the saddle that is highest in the main one.", "known_errors": ["The checks against measurements give mean differences, for r²SCAN+rVV10 unless another method is named. Our marks were set beforehand. A value's is in brackets, and changes between compositions or stresses have to be within 50% of their size, with 80% going the right way.", "The polarisation, against the remanent one of AlScN, AlBN, AlYN, AlGdN, GaScN and ZnMgO films: 7% off on 15 values (mark 10%); the changes are 37% off; 6 of 6 go the right way. This met our marks.", "The steepest slope of a uniform reversal's energy against its polarisation, in stress-free cells, against alloy films' coercive fields: 4.0 times as large on 9 values (mark 50%). This missed our marks. In clamped AlScN it's 6 times. Films switch by nuclei and moving walls.", "That slope's relative changes, against those of coercive fields: the changes are 39% off; 12 of 14 go the right way. This met our marks.", "Barriers have no measured values. Other dopants weren't checked, nor the effects of vacancies.", "VASP's r²SCAN+rVV10 differs by 1% on 6 barriers (of 228 meV per formula unit on average).", "In undoped crystals, on 24 barriers (of 409 meV per formula unit on average), the differences from the RPA are 3% for r²SCAN+rVV10, 4% for r²SCAN, 8% for PBEsol, 4% for LDA and 2% for HSE06.", "The free path is searched twice, the second time harder, and the lower sound one is kept. ", "Our DFT code warns that the Berry phases' mesh is coarse, but 2×2×4 k-points changed 7 polarisations by 0.2% at most.", "Another quasi-random arrangement of the dopants changed 12 uniform barriers by 4% on average, and 19 meV per formula unit at most."], "starting_state": {"r²SCAN+rVV10": {"a_A": 3.129, "c_A": 4.988, "c_over_a": 1.594, "mean_u": 0.3853, "least_and_most_buckling_of_a_column_A": [0.1, 0.64], "volume_per_cation_site_A3": 21.14, "by_element": {"Al": {"coordination": 3.9, "bond_A": 1.887, "bader_charge_e": 2.5}, "Mg": {"coordination": 3.6, "bond_A": 2.015, "bader_charge_e": 1.68}, "N": {"coordination": 4.0, "bond_A": 1.892, "bader_charge_e": -2.5}}}, "gap_eV": {"r²SCAN+rVV10": 1.8, "HSE06": 2.53}}, "uniform_reversal": {"by the layered hexagonal structure": {"motion": "Each buckled layer flattens, and buckles the other way.", "barrier_meV_per_formula_unit": {"r²SCAN+rVV10": 168.2, "r²SCAN": 176.8, "PBEsol": 142.6, "LDA": 141.0, "HSE06": 168.0}, "polarisation_uC_per_cm2": {"r²SCAN+rVV10": 127.4, "r²SCAN": 127.3, "PBEsol": 126.3, "LDA": 128.4}, "steepest_slope_as_a_field_there_and_back_MV_per_cm": {"r²SCAN+rVV10": [26.7, 26.4], "r²SCAN": [27.7, 27.6], "PBEsol": [23.0, 22.7], "LDA": [23.3, 23.1]}, "reversed_state's_energy_meV_per_formula_unit": {"r²SCAN+rVV10": 2.6, "r²SCAN": 2.7, "PBEsol": 2.5, "LDA": 2.6}, "r²SCAN+rVV10": {"anions'_mean_travel_against_the_cations_A": 1.151, "effective_charge_of_an_anion_over_that_travel_e": -2.99, "images": {"charge_switched_uC_per_cm2": [0.0, 7.5, 18.1, 33.7, 55.7, 84.2, 129.9, 171.3, 199.4, 221.1, 236.5, 247.2, 254.9], "energy_meV_per_formula_unit": [0.0, 14.4, 51.0, 102.0, 148.7, 167.4, 153.6, 168.3, 149.7, 103.7, 53.8, 17.2, 2.6], "largest_force_left_eV_per_A": 0.06}}, "top": {"r²SCAN+rVV10": {"a_A": 3.275, "c_A": 4.302, "c_over_a": 1.314, "mean_u": 0.5372, "least_and_most_buckling_of_a_column_A": [-0.18, -0.04], "volume_per_cation_site_A3": 19.98, "by_element": {"Al": {"coordination": 4.2, "bond_A": 1.917, "bader_charge_e": 2.52}, "Mg": {"coordination": 4.0, "bond_A": 2.031, "bader_charge_e": 1.7}, "N": {"coordination": 4.2, "bond_A": 1.921, "bader_charge_e": -2.52}}}, "gap_eV": {"r²SCAN+rVV10": 1.14, "HSE06": 1.8}}}}, "lowest_free_path_found": {"search": "PET-MAD relaxed 10 paths, towards 1 reversed state. The one that was kept, by its r²SCAN+rVV10 top, began as the route by the layered hexagonal structure, taken by single columns. It has 21 high summits in PET-MAD, of which r²SCAN+rVV10 refined 1.", "barrier_meV_per_formula_unit": {"r²SCAN+rVV10": 80.3, "r²SCAN": 77.1, "PBEsol": 78.7, "LDA": 81.7, "HSE06": 77.8}, "r²SCAN+rVV10": {"barrier_eV_per_cell": 3.85, "barrier_over_the_lowest_uniform_one": 0.48, "columns_at_the_top": {"under a fifth of the way": 7, "on their way": 1, "over four fifths of the way": 16}}, "top": {"r²SCAN+rVV10": {"a_A": 3.138, "c_A": 5.05, "c_over_a": 1.609, "mean_u": 0.5396, "least_and_most_buckling_of_a_column_A": [-0.68, 0.65], "volume_per_cation_site_A3": 21.53, "by_element": {"Al": {"coordination": 3.9, "bond_A": 1.882, "bader_charge_e": 2.5}, "Mg": {"coordination": 3.6, "bond_A": 2.012, "bader_charge_e": 1.68}, "N": {"coordination": 3.9, "bond_A": 1.887, "bader_charge_e": -2.5}}}, "gap_eV": {"r²SCAN+rVV10": 1.51, "HSE06": 2.21}}}, "changes": {"from": "AlN, stress-free", "the barrier to uniform reversal by the layered hexagonal structure, in meV per formula unit": {"r²SCAN+rVV10": -58.0, "r²SCAN": -58.0, "PBEsol": -51.9, "LDA": -53.1, "HSE06": -55.6, "methods_agree_on_the_sign": "yes"}, "the barrier on the lowest free path found, in meV per formula unit": {"r²SCAN+rVV10": -14.7, "r²SCAN": -14.3, "PBEsol": -13.8, "LDA": -14.3, "HSE06": -14.2, "methods_agree_on_the_sign": "yes"}, "the polarisation that reverses by the layered hexagonal structure, in μC/cm²": {"r²SCAN+rVV10": -7.6, "r²SCAN": -7.4, "PBEsol": -7.5, "LDA": -7.6, "methods_agree_on_the_sign": "yes"}}, "r²SCAN+rVV10_structure_at_the_top_by_the_layered_hexagonal_structure": {"cell_A": [[9.825, 0.0, 0.0], [0.0, 11.345, 0.0], [0.0, 0.0, 8.604]], "fractional_positions": {"Al": "0.0013 0.9996 0.9619; 0.1682 0.2504 0.9600; 0.0036 0.1645 0.2084; 0.1668 0.4169 0.2095; 0.9990 0.0003 0.4621; 0.1658 0.2525 0.4642; 0.0013 0.1669 0.7156; 0.1648 0.4167 0.7142; 0.9979 0.5008 0.9642; 0.1669 0.7526 0.9601; 0.0037 0.6696 0.2064; 0.1670 0.9166 0.2170; 0.0038 0.5048 0.4602; 0.1646 0.7501 0.4636; 0.9991 0.6679 0.7174; 0.1659 0.9176 0.7063; 0.3324 0.0004 0.9634; 0.5006 0.2483 0.9600; 0.3306 0.1641 0.2161; 0.4742 0.4042 0.2179; 0.5020 0.2476 0.4631; 0.3331 0.1651 0.7068; 0.3329 0.5026 0.9562; 0.5000 0.7495 0.9695; 0.3290 0.6681 0.2093; 0.4966 0.9190 0.2123; 0.3296 0.5044 0.4667; 0.4972 0.7510 0.4538; 0.3328 0.6697 0.7142; 0.5004 0.9161 0.7114; 0.6665 0.9987 0.9619; 0.8312 0.2503 0.9643; 0.6660 0.1629 0.2110; 0.8582 0.4031 0.2221; 0.6681 0.9967 0.4621; 0.8330 0.2433 0.4602; 0.6663 0.1640 0.7129; 0.8382 0.4146 0.7000; 0.6673 0.5012 0.9422; 0.8330 0.7501 0.9671; 0.8365 0.9197 0.2096; 0.6673 0.5030 0.4964; 0.8387 0.7530 0.4564; 0.6684 0.6734 0.7085; 0.8343 0.9178 0.7143", "Mg": "0.3339 0.9997 0.4625; 0.4962 0.4140 0.7039; 0.6676 0.6802 0.2173", "N": "0.0008 0.0026 0.2296; 0.1644 0.2524 0.2307; 0.0001 0.1677 0.4844; 0.1638 0.4187 0.4830; 0.0000 0.0016 0.7328; 0.1666 0.2509 0.7314; 0.9992 0.1690 0.9780; 0.1657 0.4178 0.9792; 0.0049 0.5030 0.2305; 0.1659 0.7492 0.2307; 0.9994 0.6657 0.4865; 0.1557 0.9121 0.4790; 0.9954 0.4974 0.7325; 0.1656 0.7513 0.7317; 0.0005 0.6658 0.9761; 0.1649 0.9165 0.9838; 0.3318 0.0007 0.2224; 0.5000 0.2442 0.2315; 0.3326 0.1786 0.4794; 0.5083 0.4220 0.4537; 0.3321 0.9995 0.7370; 0.5012 0.2422 0.7310; 0.3330 0.1697 0.9836; 0.5065 0.4213 0.0019; 0.3259 0.5021 0.2343; 0.4870 0.7547 0.2274; 0.3325 0.6686 0.4832; 0.5107 0.9109 0.4834; 0.3257 0.5040 0.7282; 0.5020 0.7483 0.7358; 0.3315 0.6665 0.9790; 0.5013 0.9166 0.9797; 0.6675 0.9986 0.2295; 0.8356 0.2431 0.2322; 0.6680 0.1647 0.4808; 0.8295 0.4185 0.4587; 0.6686 0.9999 0.7329; 0.8328 0.2540 0.7309; 0.6678 0.1667 0.9817; 0.8255 0.4197 0.0048; 0.8476 0.7568 0.2298; 0.6686 0.6646 0.4749; 0.8345 0.9175 0.4826; 0.6785 0.5026 0.7242; 0.8328 0.7516 0.7335; 0.6678 0.6606 0.9848; 0.8340 0.9172 0.9798"}}, "run_times": ["one route's r²SCAN+rVV10 relaxations and elastic bands in our DFT code, with starts and steps from PET-MAD (95 atoms): 551 s on 8 vCPUs (AMD EPYC 9755).", "a search for paths with PET-MAD, and its r²SCAN+rVV10 saddles in our DFT code, 2 runs (95 atoms): 2,306 to 5,116 s each on 16 vCPUs (AMD EPYC 9755, Intel Xeon 6975P-C).", "r²SCAN+rVV10 single points in our DFT code, with a search for lower electronic states and Bader charges (95 atoms): 504 s on 8 vCPUs (AMD EPYC 9755).", "the phases, bands and saddle relaxed again in r²SCAN, in our DFT code, with steps from PET-MAD (95 atoms): 475 s on 8 vCPUs (AMD EPYC 9755).", "r²SCAN single points in our DFT code, with a search for lower electronic states (95 atoms): 116 s on 8 vCPUs (AMD EPYC 9755).", "the phases, bands and saddle relaxed again in PBEsol, in our DFT code, with steps from PET-MAD (95 atoms): 395 s on 8 vCPUs (AMD EPYC 9755).", "PBEsol single points in our DFT code, with a search for lower electronic states (95 atoms): 82 s on 8 vCPUs (AMD EPYC 9755).", "the phases, bands and saddle relaxed again in LDA, in our DFT code, with steps from PET-MAD (95 atoms): 301 s on 8 vCPUs (AMD EPYC 9755).", "LDA single points in our DFT code, with a search for lower electronic states (95 atoms): 59 s on 8 vCPUs (AMD EPYC 9755).", "HSE06 single points in our DFT code, with a search for lower electronic states (95 atoms): 70 s on one H100.", "r²SCAN+rVV10 single points in our DFT code, with a search for lower electronic states and Berry phases (95 atoms): 162 s on 8 vCPUs (AMD EPYC 9755).", "r²SCAN single points in our DFT code, with a search for lower electronic states and Berry phases (95 atoms): 149 s on 8 vCPUs (AMD EPYC 9755).", "PBEsol single points in our DFT code, with a search for lower electronic states and Berry phases (95 atoms): 90 s on 8 vCPUs (AMD EPYC 9755).", "LDA single points in our DFT code, with a search for lower electronic states and Berry phases (95 atoms): 70 s on 8 vCPUs (AMD EPYC 9755)."]}